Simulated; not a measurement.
{"formula": "Ca3La", "space_group": "R-3m", "property": "magnetic ground state among collinear orders", "method": {"name": "r²SCAN", "program": "dft", "known_error": "On metals with no moment on V to Ni or in an f shell in our tests, it told rightly whether a magnet has a net moment or is an antiferromagnet in 4 of 7, gave moments to 7 of 18 that have no magnetic order, and made weak magnets' moments several times too large. Its competing phases and elements may have used any of our builds. Put on one zero, their energies agreed within 0.13 meV per atom in nine of ten, but about one magnetic run in fifty ended in another state."}, "notes": ["The moments are spins alone, and a site's is that within a sphere whose radius is about 0.4 of its atom's shortest bond.", "r²SCAN can give a metal moments that are too large, or that the real one lacks, and can choose the wrong order."], "caution": "Some of these results are doubtful; see the notes after them.", "structure": {"cell": {"a": 3.85, "c": 39.206}, "sites": [["Ca", "3a", 0, 0, 0], ["Ca", "6c", 0, 0, 0.2496], ["La", "3b", 0, 0, 0.5]], "relaxed_in": "r²SCAN", "starting_structure": "a calculated one from the Alexandria database"}, "values": {"magnetic_order": "antiferromagnetic", "kind_of_order_is_decided_in_this_method": true, "net_moment_μB_per_formula_unit": 0.0, "site_moments_μB": {"La": [0.27, -0.27]}}, "ground_state": {"method": "r²SCAN", "program": "dft", "energy_above_hull_meV_per_atom": 30}, "notes_on_the_results": {"notes": ["By their coarse meshes of k-points, the list's energies can be several meV off.", "Another structure of this formula, one from Alexandria in space group P4/nmm, lies 20 meV per atom below the crystal.", "Spins are parallel out to 11.55 Å, and opposed in all of the La–La pairs at 13.26 Å and in none at 13.34 Å. The spins form alternating (001) layers, 13.1 Å apart.", "This is the lowest state found from five collinear starts. The list's distances and energies, per La, are from rougher runs with fewer k-points, on the structure relaxed from parallel spins. With the two compared states relaxed and with the full k-points, this state lies 38 meV per La below parallel spins."]}}